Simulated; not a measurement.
{"formula": "Li2Ba2ThS5", "space_group": "C2/m", "property": "band gap under pressure", "method": {"name": "r²SCAN+rVV10, from cells of slightly less and more volume with the shape and atoms relaxed, at 0 K", "program": "dft", "known_error": "In our tests of r²SCAN on nine mostly stiff crystals without moments, the gap's dE/d ln V was on average 1.0 eV from the measured one and its dE/dP 7 meV per GPa, though a soft crystal's error per GPa can be many times that."}, "notes": ["The slopes leave out spin–orbit coupling, which can change them.", "The remaining notes are on the crystal's structure and ground state.", "The gap in r²SCAN+rVV10 is typically 20 to 30% too narrow, by our tests."], "structure": {"cell": {"a": 13.655, "b": 4.226, "c": 9.674, "beta": 117.62}, "sites": [["Li", "4i", 0.4289, 0, 0.6738], ["Ba", "4i", 0.172, 0, 0.705], ["Th", "2a", 0, 0, 0], ["S", "2d", 0, 0.5, 0.5], ["S", "4i", 0.1552, 0, 0.3075], ["S", "4i", 0.391, 0, 0.0664]], "relaxed_in": "r²SCAN+rVV10", "starting_structure": "a calculated one, made by putting other elements into a structure from the Materials Project or the Crystallography Open Database and relaxing it with the learned potential PET-OMat"}, "values": {"gap_slope_with_pressure_meV_per_GPa": -63.5, "gap_slope_with_log_volume_eV": 2.74, "least_direct_gap_slope_with_log_volume_eV": 2.95, "hydrostatic_bulk_modulus_GPa": 43.1}, "ground_state": {"method": "r²SCAN+rVV10", "program": "dft", "energy_above_hull_meV_per_atom": 0, "band_gap_eV": 2.16, "band_gap_with_spin_orbit_eV": 2.14, "magnetic_order": "none"}, "notes_on_the_results": {"notes": ["With 2% less and more volume (steps of 0.02 in ln V), and the shape and atoms relaxed, the pressure changes by +0.91 and −0.82 GPa, which is a bulk modulus of 43.1 GPa. Each 1% of volume changes a by 0.37%, b by 0.16% and c by 0.50%, and the angles too.", "The r²SCAN+rVV10 gap changes by −57 meV when squeezed and by +53 meV when stretched, so dE/d ln V is 2.74 eV and dE/dP is −63.5 meV per GPa.", "The least direct gap changes by −61 meV when squeezed and by +57 meV when stretched, so its dE/d ln V is 2.95 eV and its dE/dP is −68.4 meV per GPa."]}, "run_times": {"this_property": ["r²SCAN+rVV10 relaxation in a fixed cell, 9 runs (10 atoms, 144 k-points): from 8 s (1 step) to 22 s (5 steps) on 16 vCPUs (Intel Xeon), summing to 2.2 min.", "r²SCAN+rVV10 single point with band energies, 3 runs (10 atoms, 48 k-points): from 7 s (bands at 59 k-points) to 17 s (bands at 61 k-points) on 16 vCPUs (Intel Xeon), summing to 32 s.", "Together these used 44 vCPU-minutes."]}}